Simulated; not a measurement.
{"formula": "Ba2CoTeO6", "space_group": "Fm-3m", "property": "electric field gradients and quadrupole couplings", "method": {"name": "r²SCAN+U (U = 2.3 eV on Co)", "program": "dft", "known_error": "In our tests on 74 crystals, none a known magnet or with a U, 83 quadrupole couplings lay typically 10% from the measured ones, but small ones can be far off, and in four salts with nearly degenerate d orbitals Fe's Mössbauer splittings were mostly 1.6 to 3 times too large."}, "notes": ["The gradients are for atoms at rest. Vzz is the tensor's principal value of largest size. A coupling is the size of eQVzz/h, for the isotope's tabulated quadrupole moment Q (Stone, IAEA, INDC(NDS)-0833, 2021).", "Spin–orbit coupling is left out, which can move the gradients at and beside Te. In our tests it moved some heavy elements' by next to nothing, and Bi's in Bi₂Se₃ by over half.", "The gradients are those of the magnetic state, whose order, uneven filling of the orbitals or slight distortion can give a site a gradient or an asymmetry that the structure's symmetry forbids. Where it makes a site's atoms differ, the largest is given. An NQR line leaves out the hyperfine field of that order, which would split it.", "The remaining notes are on the crystal's structure and ground state.", "In our tests on oxides, the gap in r²SCAN with a U missed measured ones by 0.5 eV on average, and was about as often too wide as too narrow.", "r²SCAN+U can choose the wrong magnetic order, or give one to a crystal that really has none."], "caution": "The crystal's structure or ground state is in some doubt; see the notes after the results.", "structure": {"cell": {"a": 8.155}, "sites": [["Ba", "8c", 0.25, 0.25, 0.25], ["Co", "4a", 0, 0, 0], ["Te", "4b", 0.5, 0.5, 0.5], ["O", "24e", 0.2622, 0, 0]], "relaxed_in": "r²SCAN+U (U = 2.3 eV on Co)", "starting_structure": "a calculated one from the Alexandria database"}, "values": {"sites": {"Ba": {"Vzz_1e21_V_per_m2": 0.34, "asymmetry": 0.06, "isotope": "137Ba", "quadrupole_coupling_size_MHz": 1.96, "highest_NQR_line_MHz": 0.979}, "Co": {"Vzz_1e21_V_per_m2": 7.92, "asymmetry": 0.01, "isotope": "59Co", "quadrupole_coupling_size_MHz": 80.5, "highest_NQR_line_MHz": 17.2}, "Te": {"Vzz_1e21_V_per_m2": -0.24, "asymmetry": 0.72}, "O": {"Vzz_1e21_V_per_m2": 12.8, "asymmetry": 0.04, "Vzz_axis": "along ⟨100⟩ (along its bonds to Co and Te)", "isotope": "17O", "quadrupole_coupling_size_MHz": 7.92, "highest_NQR_line_MHz": 2.37}}}, "ground_state": {"method": "r²SCAN+U", "program": "dft", "energy_above_hull_meV_per_atom": 0, "magnetic_order": "antiferromagnetic"}, "notes_on_the_results": {"notes": ["Among the atoms of O, Vzz lies along 3 different directions.", "By Löwdin's projections, O's p orbital along the axis of Vzz holds 1.50 electrons, and the two across it 1.79 each on average. These counts move charge from anions to cations, so they compare only between sites with like neighbours, and to about 0.03 electron. In our tests such counts followed large changes of a gradient, but not always those of about 10%.", "The remaining notes are on the crystal's structure and ground state.", "The electrons with a U may settle in several states, and this is the lowest that a search found in this cell."]}, "run_times": {"this_property": ["r²SCAN+U single point with electric field gradients (20 atoms, 216 k-points, spin-polarised): 33 s on 16 vCPUs (AMD EPYC).", "r²SCAN+U single point (20 atoms, 216 k-points, spin-polarised): 45 s on 16 vCPUs (AMD EPYC).", "Together these used 21 vCPU-minutes."]}}